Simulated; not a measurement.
{"film": "amorphous In–Ga–Zn oxide (In:Ga:Zn = 3:1:2)", "defect": "one added F", "series": "Added F atoms in amorphous In–Ga–Zn oxide (In:Ga:Zn = 3:1:2), from site to site", "method": "Plane-wave PAW DFT in our DFT code, at the one k-point (¼, ¼, ¼) and at the film's own fixed lattice. r²SCAN found the structures, with the middle of a smooth cutoff at 330 eV in the searches and then at 540 eV. HSE06, DD-PBE0 and HISS are single points at those structures, at 510 eV. DD-PBE0 has 1/ε∞ = 0.26 of exact exchange, by the film's calculated ε∞, and HISS is a double range-separated hybrid. An even number of electrons was relaxed without spin, and then tested for a lower magnetic state in r²SCAN, but not in the hybrids. \"HSE06, relaxed\" is no single point, but has each structure converged again in HSE06. At each charge DFT relaxed starting structures about the site. Where a first round of those gave a form of the wanted sort, with an even number of electrons, a learned potential proposed more. The lowest form of that sort was taken, which needn't be the lowest in the cell. Where hops were searched, it then settled, step by step, into any lower minimum that it reaches with its charge kept, either over less than 0.2 eV or, if that minimum is no hop away, by a way no higher than its lowest hop. The film wasn't annealed about it. Only the ion F⁻ was searched, between the film's atoms or in the place of an O that it pushes out. The first starts lay within about 3.5 Å of the chosen O, and were followed wherever they relaxed to. A formation energy has the Fermi level at the same method's conduction edge, counts F from ½F₂ at rest, and has Kumagai and Oba's correction for a charge's images. The edges are from a 2×2×2 mesh through Γ. Electrons that spread over more than a quarter of the atoms are the band's, and give no value. Atoms' charges and spins, lengths and harmonic wavenumbers are r²SCAN's, the last with all but the defect's own atoms held. A free energy adds the ideal gases, those atoms' modes and an O₂'s spin states, less the chosen O's three modes for each O of the film that those atoms include or replace, and no other change in the film's vibrations or edges. To see whether the glass itself had relaxed, each of r²SCAN's forms was undone and relaxed, which can miss a gain. A form one hop away wasn't, and may include one. It's the end of a hop that was recorded, and others may end lower. In, Ga and Zn count as bonded to O, F or N within 2.65, 2.35 and 2.5 Å, and to Cl within 0.35 more. Two anions are bonded within 2.1 Å, or 2.3 with Cl. A metal's count of O leaves out an added O₂. Its bond to O is broken or made if it passes that length by 0.15 Å on both sides. Coordinates are in Å from the middle of the defect's anions, or from the O that has most of a lone hole, as are a form's distances to the chosen site and to other forms. The film's change leaves out any atom that is added or taken out, with its bonds.", "film's_making": "The film is modelled by 7 cubic, periodic and stoichiometric cells of 168 atoms, with no surface and no hydrogen of their own. A learned potential cooled each from a melt, at 10 K/ps from 1,900 to 700 K, at no pressure. 1 more of this film's cells was dropped for beginning to crystallise. r²SCAN relaxed the cells to zero pressure, though a cube keeps a shear stress of about 1 GPa, and aged them: it put a vacancy (neutral, and +2) or a proton at each O, or a hydride beside each metal atom, relaxed, undid that and relaxed again, and kept any form that was over 0.04 eV lower with no O–O or metal–metal bond. A wider search can still find lower ones. A sputtered or ALD film isn't made so, and its structure may differ.", "known_errors": "At 30 sites of ten such defects in three compositions, r²SCAN's search was repeated with up to twice the starts and other random shakes. Of their 55 forms, 51 kept their energy within 0.05 eV. The other four differed by 0.3 to 0.5 eV (20 to 35% of r²SCAN's mean gap), two each way, so a search can miss a lower form. In cells four times as large, relaxed again in r²SCAN at the lower cutoff and with no new search, 55 formation energies moved by 0.13 eV, and 39 levels by 0.12 (root mean squares; both about 9% of that gap). Those of charged added O, of two holes and of two trapped electrons moved by up to 0.5. At the same structures, 16 r²SCAN levels differed in VASP by 0.04 eV, and 47 formation energies by 0.08 (root mean squares; 3 and 6% of that gap).", "lab_check": "No energy or level of this defect in an amorphous film was compared with a measurement, so those and their trends with composition are unchecked. In crystals, the enthalpies of making ZnF₂ and GaF₃ from their metals' oxides and F₂, with O₂ given off, were compared with measured ones, at 298 K and with r²SCAN's harmonic modes. HSE06's were 2.5% off (0.05 eV for each F; a root mean square), within our bar of 0.2 eV, r²SCAN's and DD-PBE0's 3%, and HISS's 6%. HSE06's gap of amorphous InGaZnO₄ is 21% under measured ones, and DD-PBE0's and HISS's are 8 to 9% over.", "cell": {"atoms": "In36 Ga12 Zn24 O96", "side_Å": 12.86, "film's_density_g/cm³": 6.19}, "site": "cell 6, site 148, an O that was chosen at random, apart from its cell's others", "cell's_gap_eV": {"r²SCAN": 1.11, "HSE06": 2.2, "DD-PBE0": 2.98, "HISS": 3.09, "HSE06, relaxed": 2.25}, "calculated_static_permittivity_in_the_correction": 13.9, "charges": [{"charge": "−1", "starting_structures": "45", "it_is": "a fluoride ion", "its_anions": [{"atom": "F", "its_metals_(and_how_many_O_each_has)": "Zn at 2.02 Å (4 O), Zn at 2.07 Å (3 O), In at 2.31 Å (5 O)", "Bader_charge_e": -0.81}], "from_the_chosen_site_Å": 6.29, "film's_change": {"furthest_move": "Zn by 0.34 Å"}, "atoms_within_3.5_Å_xyz": "F 0.00 0.00 0.00; Zn -1.20 0.92 -1.35; Zn 0.48 1.70 1.08; In -0.18 -1.42 1.81; O 1.50 -2.01 0.54; O 0.36 0.50 2.58; O -0.13 2.63 -0.63; O -2.64 -0.17 -0.65; Zn 0.80 -2.38 -1.25; O -1.69 -2.34 0.60; O 0.05 0.84 -2.85; O -0.84 -2.28 -2.21; Ga -2.35 -2.03 -1.24; O 2.36 2.28 0.71", "its_own_atoms'_wavenumbers_cm⁻¹": [384, 294, 185], "formation_energy_eV": {"r²SCAN": -2.96, "HSE06": -2.9, "DD-PBE0": -3.27, "HISS": -3.55, "HSE06, relaxed": -2.94}, "of_which_the_images'_correction_in_r²SCAN_eV": 0.1, "to_add_for_a_free_energy_eV": {"against": "1 bar of F₂", "100 °C": 0.33, "250 °C": 0.45}}], "note_on_the_runs": "A run of rough relaxations has up to four, with the time of all and the steps of the longest.", "run_times": ["rough r²SCAN relaxations of a search, in our DFT code, 13 runs (168 to 169 atoms): 55 to 1,648 s each on 4 vCPUs (AMD EPYC, Intel Xeon).", "relaxations with a learned potential, and not DFT (169 atoms): 6 s on one shared H100.", "r²SCAN relaxation and single point, in our DFT code, 2 runs (168 to 169 atoms): 220 to 395 s each on 8 vCPUs (AMD EPYC, Intel Xeon).", "single points in HSE06, DD-PBE0, HISS, with the search for lower states, in our DFT code (169 atoms): 50 s on one H100.", "HSE06 relaxation and single point, in our DFT code (169 atoms): 23 s on one H100.", "r²SCAN force constants by finite differences, in our DFT code, 2 runs (168 to 169 atoms): 245 to 385 s each on 8 vCPUs (AMD EPYC, Intel Xeon).", "the molecule F₂ in each method, with its modes, in our DFT code (2 atoms): 148 s on 8 vCPUs (AMD EPYC).", "rough r²SCAN relaxations of a search, in our DFT code (168 atoms): 51 s on 8 vCPUs (AMD EPYC).", "single points in HSE06, DD-PBE0, HISS, with the search for lower states, in our DFT code (168 atoms): 40 s on one H200.", "HSE06 relaxation and single point, in our DFT code (168 atoms): 32 s on one H200.", "single points in r²SCAN, HSE06, DD-PBE0, HISS, with the search for lower states, in our DFT code (168 atoms): 137 s on one H200.", "single points in HSE06, with the search for lower states, in our DFT code (168 atoms): 41 s on one H200."]}